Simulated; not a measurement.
{"what": "the Si 2p XPS line, atom by atom", "series": ["the Si 2p line in this stack, by the atom's bonds and depth, with typical atoms of the commonest and the most unlike bondings", "the Si 2p line of a film, from that of the Si beside it, by the film", "the Si 2p line of Si in each bonding at an interface, from that of the Si there, by the stack"], "stack": "HfO₂/SiO₂ on Si(110)", "model": "The clean cell has 290 atoms and is 10.9 × 11.5 Å in the plane. It repeats 15 Å of Si, 5 Å of amorphous SiO₂, 10 Å of amorphous HfO₂ and 5 Å of amorphous SiO₂, with no vacuum. The cell is a periodic stack of 15 Å of Si(110), at its own r²SCAN lattice in the plane, and 10 Å of amorphous HfO₂, of about 8.9 g/cm³, with 5 Å of amorphous SiO₂ between them on each side. The channel's two faces have 20 Si–O and 4 Si–H bonds. The film has just enough oxygen to close every shell. The learned potentials NEP89 and PET-MAD melted the film and cooled it over about 160 ps, with restraints that kept the faces' chosen bonds, the layers and a small dipole, and kept it from crystallising. It was chosen from several such quenches for a clean gap and a weak field in the channel, in r²SCAN. r²SCAN made and undid 24 defects in it, to let it settle, and relaxed its atoms and its period. A real interface has many local structures, and this is only one model.", "method": "XPS binding energies by ΔSCF in VASP 6.6.1, with plane waves to 420 eV and PAW potentials, in the screened hybrid HSE06, the meta-GGA r²SCAN and the GGA PBEsol, each self-consistent. A binding energy is the total energy with one core electron taken from one atom, less the ground state's, with the atoms held. The valence electrons relax about the hole. The hole is spherical and has no spin, and the other core electrons are frozen, so there are no multiplets, spin–orbit splittings, satellites or widths. The structures were relaxed beforehand in our DFT code's HSE06. The runs have the one k-point (¼, ¼, ¼). The electron leaves the cell, and the hole's periodic images are removed by this study's own solution of Komsa and Pasquarello's model, with the layers' calculated optical permittivities. That leaves a lone hole at its nearest interface, with the thick layer on each side going on for ever, and with any layer of under 8.5 Å between them as it is. No layer has free carriers. The PAW files are H, Hf_sv_GW, O and Si_GW. VASP's warning from BRMIX comes once, as a charged cell's run starts from neutral atoms' densities, and is harmless there. Where mixing didn't settle, a run went on by direct minimisation, and any error from FEXCP is that first try's.", "known_errors": "Against measurements, this study's HSE06 values (r²SCAN's at metals) were off on average by 0.32 eV (28.4%) in 55 shifts of atoms at interfaces or defects (with the right sign in 50 of the 51 of 0.3 eV or more), 0.33 eV (12.1%) in 16 shifts between layers (with the right sign in 16 of the 16 of 0.3 eV or more) and 0.42 eV (42% of a typical shift of 1 eV) in 38 lines counted from another element's or from a metal's Fermi level. Our marks are 25% with nine right signs in ten for each of the first two groups, and 0.5 eV for the third. By those, the first misses. Without GeO₂'s values, whose miss led us to change Ge's PAW file, the first group was 0.29 eV (26.6%) off, and the first misses. 49 more measured values have no calculated one. A measured peak's assignment to a bonding is itself often inferred, and some were measured on another shell, as Ga's and Ge's 3d. Of the shifts in the first two groups, Si's 36 were 0.20 eV (10.8%) off. As a test of the frozen core, HSE06's shifts between gas molecules were set against all-electron ΔSCF in PySCF: Si 2p was, on average over 5 shifts, 0.26 eV (12%) too large. In r²SCAN, a cell of twice the area moved six shifts in three clean stacks by up to 0.04 eV (4% of a shift of 1 eV), and a 4 × 4 mesh of k-points by up to 0.01. A shift between two layers includes this model's interface dipole. Its error can only be judged from the band offsets, which have the functional's own error too. In our DFT code's HSE06 its barrier for holes from Si into amorphous SiO₂, as a mean over its interfaces, is 0.91 eV (20%) under the median of 4 laboratories' measurements. In our DFT code's HSE06 its barrier for holes from amorphous HfO₂ into amorphous SiO₂, as a mean over its interfaces, is 0.26 eV (25%) under the median of 2 laboratories' measurements.", "conventions": "A shift is positive where the binding energy is higher, and counts from a layer's mean line in the clean stack: Si 2p from that of the Si. A mean line is that of the layer's regular inner atoms, with their mean initial state and the mean screening of up to three of them. A shift's initial-state part is that of the core's Kohn–Sham level in the ground state, and its final-state part is the rest, which comes from how the hole is screened. Each binding energy is calculated as a difference from the same line in a gas, and put on an absolute scale by the measured Si 2p at 107.3 eV in SiH₄ (as given in Ozaki, arXiv:1607.05544, 2016). A shift uses no measured value. The valence edge of Si is its bulk's, at the layer's middle in the clean stack, in each functional's own bands, and a crystal's includes spin–orbit coupling. Its distance from this cell's last filled level is our DFT code's, with r²SCAN's for PBEsol. A measurement from the Fermi level is higher by that level's height over the edge. An IAO charge is an atom's charge in our DFT code's intrinsic atomic orbitals, in HSE06, without the hole. Atoms keep their numbers in the clean stack. A depth counts from the plane that divides two layers, which an interface's own atoms can lie on either side of. Interface 1 is the upper (110) face of Si under SiO₂. Interface 2 is the first interface of SiO₂ with HfO₂. Interface 3 is the second interface of SiO₂ with HfO₂. Interface 4 is the lower (110) face of Si under SiO₂.", "mean_lines": [{"line": "Si 2p", "layer": "Si", "inner_atoms": 48, "of_which_a_hole_counts_in_the_mean": 1, "shift_eV": "the zero", "Si 2p binding energy from the valence edge of Si, eV": {"HSE06": 99.12, "r²SCAN": 99.26, "PBEsol": 99.57}, "standard_deviation_of_their_initial_state_shifts_in_PBEsol_eV": 0.06, "slope_of_the_layer's_initial_state_shifts_along_z_in_PBEsol_eV_per_nm": 0.02, "part of the line that is screening by the other layers, in the continuum model, eV": 0.03}, {"line": "Si 2p", "layer": "amorphous SiO₂ between interfaces 1 and 2", "inner_atoms": 9, "of_which_a_hole_counts_in_the_mean": 3, "shift_eV": {"HSE06": 3.37, "r²SCAN": 3.46, "PBEsol": 3.07}, "Si 2p binding energy from the valence edge of Si, eV": {"HSE06": 102.49, "r²SCAN": 102.73, "PBEsol": 102.64}, "standard_deviation_of_their_initial_state_shifts_in_PBEsol_eV": 0.2, "slope_of_the_layer's_initial_state_shifts_along_z_in_PBEsol_eV_per_nm": 0.42, "part of the line that is screening by the other layers, in the continuum model, eV": -0.66}, {"line": "Si 2p", "layer": "amorphous SiO₂ between interfaces 3 and 4", "inner_atoms": 11, "of_which_a_hole_counts_in_the_mean": 3, "shift_eV": {"HSE06": 3.28, "r²SCAN": 3.4, "PBEsol": 3.05}, "Si 2p binding energy from the valence edge of Si, eV": {"HSE06": 102.41, "r²SCAN": 102.66, "PBEsol": 102.62}, "standard_deviation_of_their_initial_state_shifts_in_PBEsol_eV": 0.23, "slope_of_the_layer's_initial_state_shifts_along_z_in_PBEsol_eV_per_nm": 0.2, "part of the line that is screening by the other layers, in the continuum model, eV": -0.57}], "atoms_with_a_hole": [{"atom": "Si55", "place": "6.4 Å into the Si from interface 1", "bonds_angstrom": {"Si43": 2.352, "Si72": 2.353, "Si56": 2.356, "Si59": 2.357}, "iao_charge": 0.0, "Si 2p shift, eV": {"HSE06": 0.0, "r²SCAN": 0.0, "PBEsol": 0.0}, "parts_of_PBEsol's_shift_eV": {"initial_state": 0.0, "final_state": 0.0}}, {"atom": "Si92", "place": "0.7 Å into the Si from interface 1", "bonds_angstrom": {"H104": 1.489, "Si81": 2.33, "Si85": 2.341, "Si90": 2.352}, "iao_charge": 0.01, "Si 2p shift, eV": {"HSE06": -0.02, "r²SCAN": 0.0, "PBEsol": -0.04}, "parts_of_PBEsol's_shift_eV": {"initial_state": -0.35, "final_state": 0.31}}, {"atom": "Si264", "place": "1.4 Å into the amorphous SiO₂ from interface 1", "bonds_angstrom": {"O176": 1.6, "O108": 1.609, "O107": 1.619, "O152": 1.626}, "iao_charge": 1.79, "Si 2p shift, eV": {"HSE06": 2.99, "r²SCAN": 3.1, "PBEsol": 2.74}, "parts_of_PBEsol's_shift_eV": {"initial_state": 1.05, "final_state": 1.69}}, {"atom": "Si277", "place": "2.1 Å into the amorphous SiO₂ from interface 1", "bonds_angstrom": {"O161": 1.621, "O152": 1.631, "O252": 1.634, "O105": 1.64}, "iao_charge": 1.8, "Si 2p shift, eV": {"HSE06": 3.46, "r²SCAN": 3.56, "PBEsol": 3.17}, "parts_of_PBEsol's_shift_eV": {"initial_state": 1.39, "final_state": 1.78}}, {"atom": "Si212", "place": "2.4 Å into the amorphous SiO₂ from interface 1", "bonds_angstrom": {"O101": 1.593, "O223": 1.617, "O167": 1.621, "O272": 1.628}, "iao_charge": 1.81, "Si 2p shift, eV": {"HSE06": 3.65, "r²SCAN": 3.75, "PBEsol": 3.34}, "parts_of_PBEsol's_shift_eV": {"initial_state": 1.44, "final_state": 1.9}}, {"atom": "Si231", "place": "1.0 Å into the amorphous SiO₂ from interface 3", "bonds_angstrom": {"O229": 1.606, "O179": 1.609, "O155": 1.618, "O208": 1.635}, "iao_charge": 1.8, "Si 2p shift, eV": {"HSE06": 3.13, "r²SCAN": 3.25, "PBEsol": 2.91}, "parts_of_PBEsol's_shift_eV": {"initial_state": 0.83, "final_state": 2.08}}, {"atom": "Si192", "place": "2.4 Å into the amorphous SiO₂ from interface 4", "bonds_angstrom": {"O159": 1.609, "O138": 1.611, "O143": 1.616, "O112": 1.633}, "iao_charge": 1.81, "Si 2p shift, eV": {"HSE06": 3.2, "r²SCAN": 3.32, "PBEsol": 2.96}, "parts_of_PBEsol's_shift_eV": {"initial_state": 1.07, "final_state": 1.89}}, {"atom": "Si235", "place": "2.4 Å into the amorphous SiO₂ from interface 4", "bonds_angstrom": {"O168": 1.604, "O261": 1.606, "O148": 1.631, "O113": 1.638}, "iao_charge": 1.83, "Si 2p shift, eV": {"HSE06": 3.52, "r²SCAN": 3.63, "PBEsol": 3.27}, "parts_of_PBEsol's_shift_eV": {"initial_state": 1.33, "final_state": 1.94}}, {"atom": "Si6", "place": "0.6 Å into the Si from interface 4", "bonds_angstrom": {"O114": 1.66, "Si15": 2.377, "Si4": 2.387, "Si5": 2.395}, "iao_charge": 0.48, "Si 2p shift, eV": {"HSE06": 0.87, "r²SCAN": 0.88, "PBEsol": 0.79}, "parts_of_PBEsol's_shift_eV": {"initial_state": 0.42, "final_state": 0.37}}, {"atom": "Si23", "place": "2.6 Å into the Si from interface 4", "bonds_angstrom": {"Si33": 2.345, "Si18": 2.36, "Si15": 2.38, "Si11": 2.385}, "iao_charge": -0.06, "Si 2p shift, eV": {"HSE06": -0.01, "r²SCAN": -0.01, "PBEsol": 0.0}, "parts_of_PBEsol's_shift_eV": {"initial_state": -0.06, "final_state": 0.06}}], "agreement_of_the_functionals_on_those_shifts": {"margin": 0.1, "all methods": {"on_each_atom's_sign": {"agree": 7, "disagree": 0, "too_close_to_tell": 3}, "on_each_pair's_order": {"agree": 39, "disagree": 0, "too_close_to_tell": 6}}, "r²SCAN against HSE06": {"on_each_atom's_sign": {"agree": 7, "disagree": 0, "too_close_to_tell": 3}, "on_each_pair's_order": {"agree": 40, "disagree": 0, "too_close_to_tell": 5}, "mean_difference": 0.069, "mean_absolute_difference_as_percent_of_the_mean_size": 3.3, "mean_absolute_difference_in_changes_between_atoms_as_percent_of_their_mean_size": 3.3}, "PBEsol against HSE06": {"on_each_atom's_sign": {"agree": 7, "disagree": 0, "too_close_to_tell": 3}, "on_each_pair's_order": {"agree": 39, "disagree": 0, "too_close_to_tell": 6}, "mean_difference": -0.165, "mean_absolute_difference_as_percent_of_the_mean_size": 8.0, "mean_absolute_difference_in_changes_between_atoms_as_percent_of_their_mean_size": 8.0}}, "PBEsol's initial-state shifts of all the Si atoms, with no hole": [{"layer": "Si", "bonded_to": "three Si and one H", "atoms": 4, "mean_eV": -0.45, "range_eV": [-0.68, -0.2]}, {"layer": "Si", "bonded_to": "three Si and one O", "atoms": 20, "mean_eV": 0.36, "range_eV": [-0.1, 0.9]}, {"layer": "Si", "bonded_to": "four Si", "atoms": 72, "mean_eV": -0.02, "range_eV": [-0.27, 0.24]}, {"layer": "amorphous SiO₂ between interfaces 1 and 2", "bonded_to": "four O", "atoms": 13, "mean_eV": 1.28, "range_eV": [0.91, 1.81]}, {"layer": "amorphous SiO₂ between interfaces 3 and 4", "bonded_to": "four O", "atoms": 13, "mean_eV": 1.05, "range_eV": [0.58, 1.35]}], "median minutes for one hole on 32 CPUs, with each functional starting from the last one's orbitals": {"PBEsol": 10.3, "r²SCAN": 10.3, "HSE06": 52.8}, "run_times": ["single points of the ground state in VASP, in PBEsol, then r²SCAN, then HSE06 (290 atoms): 6,382 s on 32 vCPUs (AMD EPYC).", "single points with a core hole in VASP, in PBEsol, then r²SCAN, then HSE06, 10 runs (290 atoms): 3,648 to 9,476 s each on 32 vCPUs (AMD EPYC, Intel Xeon)."]}